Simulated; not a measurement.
{"material": "amorphous Al₄₉Zn₄₀Si₁₁ oxide", "family": "silicate glasses and oxynitrides", "design": {"base": "Al", "second": "Zn", "second_percent": 40, "third": "Si", "third_percent": 11, "fourth": null, "fourth_percent": 0, "nitrogen": 0}, "nominal_atomic_percent": {"Al": 20.81, "O": 57.54, "Si": 4.67, "Zn": 16.99}, "method": "One cell of this glass, which learned potentials quenched from the melt and DFT then relaxed. One cell's values scatter about the glass's. Springs kept the hot anions from pairing. So fast a quench leaves more disorder than a real glass has, and the composition may really crystallise or unmix. VASP then calculated the cells in r²SCAN+rVV10 at one k-point, without spin. A cell counts as relaxed if no force is over 0.15 eV/Å. A learned potential proposes how the ions follow a strain or a field, and directions in which it slides are pinned. That can leave one cell's modulus a fifth too high. The moduli are Voigt's averages, an upper bound. Neighbours are counted within 1.32 times the cation's usual distance to its three nearest anions, and their means are over the cations. The mean bond length averages each kind of bond's median. The formation energy is from the elements' crystals and molecules, whose runs had their own cutoff and k-meshes, with no correction. The electrons' responses are plain r²SCAN's. The spectrum is of independent electrons on a finer mesh, with the empty bands raised by HSE06's shift. Tauc's line is fitted where α is 30,000 to 200,000 per cm, and no gap is given where it ends well below the cells' lowest transitions. The index is at 633 nm, from ε∞ in a finite field, with that spectrum's dispersion.", "check_against_measurements": {"summary": "Against measurements on dense films and bulk glasses of oxides and oxynitrides, this method's mean error, and its root-mean-square error in a change, were: density 1% low and 5% (45 cases); Young's modulus 18% low and 21% (29 cases); index 1% high and 3% (34 cases); dielectric constant κ 3% low and 37% (76 cases); Tauc gap 13% low and 23% (31 cases, and 1 with no value). Over amorphous materials of all sorts, they were 1% high and 2% for 50 bond lengths, and 1% high and 13% for 53 coordination numbers. No formation energy or thermal conductivity was compared.", "properties": {"density": {"bar": "met", "least_change_taken_as_resolved": "12%"}, "Young's modulus": {"bar": "missed, with an error in a change of 21% (23% among films), against a bar of 11% and 64% for predicting no change", "least_change_taken_as_resolved": "26%"}, "refractive index": {"bar": "missed, with an error in a change of 4.1% among films, against a bar of 3.5% and 19% for predicting no change", "least_change_taken_as_resolved": "7%"}, "dielectric constant κ": {"bar": "missed, with an error in a change of 37% (45% among films), against a bar of 15% and 90% for predicting no change", "least_change_taken_as_resolved": "57%"}, "Tauc gap": {"bar": "missed, with an error in a change of 23%, against a bar of 9% and 39% for predicting no change", "least_change_taken_as_resolved": "26%"}, "mean bond length": {"bar": "missed, with an error in a change of 2.7% among films, against a bar of 2% and 22% for predicting no change", "least_change_taken_as_resolved": "4%"}, "mean coordination number": {"bar": "missed, with an error in a change of 13% (15% among films), against a bar of 10% and 69% for predicting no change", "least_change_taken_as_resolved": "17%"}}}, "atoms_in_the_cell": {"Al": 20, "O": 57, "Si": 5, "Zn": 17}, "density_g_per_cm3": 3.765, "youngs_modulus_gpa": 97.375, "mean_coordination": 4.119, "mean_bond_length_angstrom": 1.839, "formation_energy_ev_per_atom": -2.612, "static_dielectric_constant": 8.635, "refractive_index": 1.715, "bulk_modulus_gpa": 83.827, "shear_modulus_gpa": 37.268, "electronic_dielectric_constant": 2.885, "hse06_gap_between_levels_at_gamma_ev": 4.324, "failures": [], "structure_from_the_learned_potential": {"cubic_cell_side_angstrom": 10.597, "positions_angstrom": {"Al": [[10.588, 8.905, 7.279], [8.546, 2.109, 2.715], [1.465, 2.49, 7.297], [2.833, 7.878, 6.398], [9.348, 1.904, 8.513], [10.32, 7.02, 3.247], [2.842, 6.356, 3.537], [0.659, 6.031, 6.018], [6.328, 2.325, 8.331], [0.628, 8.042, 10.197], [3.954, 9.69, 4.586], [2.316, 2.521, 10.19], [8.691, 6.375, 0.868], [1.214, 0.144, 5.234], [7.429, 8.014, 2.851], [4.366, 3.895, 3.158], [1.672, 3.231, 4.529], [5.598, 7.005, 5.074], [0.816, 1.36, 2.26], [5.378, 6.322, 1.615]], "O": [[1.447, 7.368, 3.092], [9.666, 0.35, 9.225], [7.81, 4.523, 5.94], [7.827, 9.876, 0.798], [4.362, 2.24, 2.461], [3.54, 7.266, 7.974], [5.383, 0.298, 0.703], [5.287, 4.582, 1.746], [4.448, 8.241, 5.484], [3.924, 3.122, 10.24], [10.313, 2.51, 7.206], [9.442, 3.027, 9.813], [1.938, 1.25, 0.854], [6.319, 9.334, 2.809], [6.731, 9.04, 8.69], [9.981, 6.648, 4.905], [5.25, 5.431, 5.782], [5.279, 0.92, 8.376], [8.242, 3.453, 1.594], [9.168, 8.268, 2.73], [0.725, 9.273, 0.862], [7.367, 9.893, 6.233], [2.736, 5.001, 2.375], [1.781, 1.606, 8.795], [2.528, 6.315, 5.343], [6.802, 2.934, 9.966], [7.839, 1.716, 7.628], [4.897, 0.462, 5.05], [4.575, 6.725, 3.232], [10.465, 5.545, 7.623], [5.931, 3.513, 4.264], [2.318, 4.008, 7.594], [7.077, 6.932, 1.461], [4.391, 6.543, 0.052], [8.817, 2.074, 4.471], [7.071, 6.962, 4.141], [9.577, 7.41, 10.311], [9.959, 5.807, 1.995], [7.035, 1.191, 2.519], [2.49, 9.605, 5.638], [1.052, 0.124, 3.483], [0.822, 9.056, 8.801], [8.966, 8.19, 7.602], [3.562, 9.707, 2.895], [6.778, 7.301, 6.606], [1.468, 4.065, 10.546], [3.31, 3.801, 4.583], [8.187, 5.233, 10.208], [9.742, 1.13, 1.865], [0.587, 4.372, 5.273], [1.726, 1.806, 5.645], [1.059, 7.683, 6.659], [3.575, 8.99, 10.029], [5.684, 3.256, 6.997], [1.906, 6.824, 10.006], [10.39, 10.278, 6.176], [0.963, 2.937, 2.951]], "Si": [[3.422, 7.457, 9.587], [6.241, 4.12, 5.754], [8.191, 3.623, 10.585], [6.602, 10.448, 1.681], [7.401, 8.623, 7.254]], "Zn": [[1.822, 9.144, 2.456], [3.409, 4.832, 0.456], [3.517, 4.735, 6.342], [8.221, 9.86, 9.54], [9.605, 9.821, 1.625], [9.153, 6.323, 8.689], [9.472, 3.495, 5.707], [0.827, 4.518, 1.762], [3.671, 0.584, 1.684], [8.247, 6.377, 5.573], [8.698, 0.745, 5.918], [1.253, 5.074, 8.883], [5.671, 1.637, 3.86], [0.949, 0.122, 9.785], [5.419, 2.759, 0.79], [5.048, 10.014, 9.505], [5.723, 0.295, 6.685]]}}, "structure_relaxed_by_dft": {"cubic_cell_side_angstrom": 10.604, "positions_angstrom": {"Al": [[10.598, 8.907, 7.284], [8.556, 2.118, 2.714], [1.46, 2.499, 7.302], [2.836, 7.886, 6.403], [9.354, 1.901, 8.514], [10.327, 7.03, 3.248], [2.845, 6.354, 3.547], [0.659, 6.039, 6.028], [6.325, 2.317, 8.342], [0.62, 8.052, 10.206], [3.966, 9.689, 4.59], [2.317, 2.521, 10.197], [8.689, 6.378, 0.862], [1.22, 0.149, 5.234], [7.433, 8.021, 2.855], [4.37, 3.894, 3.157], [1.676, 3.24, 4.531], [5.611, 7.009, 5.091], [0.816, 1.368, 2.262], [5.377, 6.334, 1.621]], "O": [[1.448, 7.364, 3.1], [9.676, 0.356, 9.239], [7.818, 4.522, 5.945], [7.836, 9.882, 0.786], [4.367, 2.24, 2.464], [3.538, 7.293, 7.987], [5.387, 0.301, 0.701], [5.282, 4.59, 1.742], [4.454, 8.242, 5.492], [3.933, 3.111, 10.246], [10.315, 2.503, 7.203], [9.452, 3.04, 9.803], [1.939, 1.256, 0.859], [6.333, 9.35, 2.808], [6.728, 9.043, 8.689], [9.995, 6.654, 4.907], [5.258, 5.43, 5.783], [5.276, 0.915, 8.388], [8.262, 3.462, 1.591], [9.173, 8.284, 2.754], [0.723, 9.279, 0.867], [7.377, 9.89, 6.231], [2.739, 5.001, 2.385], [1.773, 1.616, 8.799], [2.532, 6.319, 5.35], [6.812, 2.932, 9.974], [7.838, 1.697, 7.644], [4.915, 0.452, 5.047], [4.574, 6.731, 3.235], [10.461, 5.557, 7.631], [5.938, 3.515, 4.258], [2.308, 4.022, 7.599], [7.08, 6.936, 1.467], [4.381, 6.558, 0.064], [8.819, 2.07, 4.472], [7.072, 6.964, 4.14], [9.578, 7.42, 10.324], [9.959, 5.819, 1.994], [7.045, 1.204, 2.503], [2.499, 9.615, 5.64], [1.064, 0.132, 3.484], [0.818, 9.062, 8.809], [8.975, 8.201, 7.614], [3.569, 9.708, 2.898], [6.788, 7.294, 6.608], [1.473, 4.066, 10.561], [3.315, 3.805, 4.582], [8.187, 5.24, 10.206], [9.75, 1.136, 1.865], [0.593, 4.38, 5.282], [1.724, 1.815, 5.649], [1.063, 7.689, 6.66], [3.559, 9.007, 10.057], [5.698, 3.238, 6.992], [1.897, 6.834, 10.014], [10.406, 10.276, 6.176], [0.961, 2.941, 2.96]], "Si": [[3.414, 7.47, 9.605], [6.248, 4.115, 5.753], [8.201, 3.629, 10.586], [6.614, 10.461, 1.673], [7.407, 8.62, 7.255]], "Zn": [[1.829, 9.14, 2.452], [3.425, 4.822, 0.463], [3.522, 4.739, 6.347], [8.222, 9.872, 9.531], [9.61, 9.834, 1.633], [9.138, 6.341, 8.695], [9.478, 3.498, 5.702], [0.831, 4.529, 1.769], [3.672, 0.582, 1.693], [8.26, 6.372, 5.562], [8.711, 0.736, 5.919], [1.231, 5.074, 8.9], [5.687, 1.638, 3.865], [0.96, 0.12, 9.797], [5.429, 2.74, 0.792], [5.047, 10.015, 9.516], [5.735, 0.293, 6.691]]}}, "run_times": ["melt and quench on the learned potential PET-MAD-S 1.6 (with VASP's single points, to correct its pressure), 6 runs (97 to 103 atoms): 1,579 to 5,107 s each on 16 vCPUs (AMD EPYC, Intel Xeon).", "r²SCAN+rVV10 relaxation in VASP, 6 runs (97 to 103 atoms): 824 to 1,642 s each on 16 vCPUs (AMD EPYC).", "r²SCAN response to a field in VASP, 4 runs (97 to 101 atoms): 659 to 2,387 s each on 16 vCPUs (AMD EPYC, Intel Xeon).", "r²SCAN+rVV10 force constants in VASP, 4 runs (97 to 101 atoms): 843 to 1,770 s each on 16 vCPUs (AMD EPYC, Intel Xeon).", "r²SCAN+rVV10 elastic constants in VASP, 6 runs (97 to 103 atoms): 1,643 to 2,193 s each on 16 vCPUs (AMD EPYC, Intel Xeon).", "HSE06 levels in VASP, 4 runs (97 to 101 atoms): 109 to 265 s each on 16 vCPUs (AMD EPYC, Intel Xeon).", "r²SCAN optical spectrum in VASP, 4 runs (97 to 101 atoms): 1,054 to 1,271 s each on 16 vCPUs (AMD EPYC)."]}